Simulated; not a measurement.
{"formula": "Mg2ZnInGa", "space_group": "P2_1/m", "property": "optical response and colour of a metal", "method": {"name": "r²SCAN", "program": "dft", "known_error": "In our tests on 21 metals, its reflectance near 633 nm missed the measured one by 4 percentage points in the median, but by 19 to 28 in copper, TiN and AuAl₂, and in an earlier test by 38 in VN."}, "notes": ["The spectrum is that of independent particles, without local fields or spin–orbit coupling. The free electrons' damping isn't calculated, but taken as 0.1 eV. The transitions between bands are smeared by 0.1 eV, and their lifetimes, which would smooth peaks and dips, are left out.", "A reflectance is a flat surface's at normal incidence, and the colour is that of its mirror reflection in daylight. They and ε are means over polarisations. The film is free-standing and has that mean ε, and the sunlight is AM1.5G. The sphere is far smaller than the wavelength, and a value for a range is a mean over photon energy.", "The lowest plasmon is taken as the first energy at which ε₁ rises through zero with an ε₂ under 2, or under 5 if that zero is sharp. The strongest peak of energy loss can lie far higher. Over 8 eV ε₁ often grazes zero, so the plasmon can be many eV wide, and another zero could have counted. Its energy hasn't been tested against measurement."], "caution": "The crystal's structure or ground state is in some doubt; see the notes after the results.", "structure": {"cell": {"a": 6.501, "b": 4.043, "c": 7.829, "beta": 89.81}, "sites": [["Mg", "2e", -0.0198, 0.25, 0.3238], ["Mg", "2e", 0.4943, 0.25, 0.1986], ["Zn", "2e", 0.7192, 0.25, 0.624], ["In", "2e", 0.8357, 0.25, 0.9574], ["Ga", "2e", 0.3257, 0.25, 0.5721]], "relaxed_in": "r²SCAN", "starting_structure": "a calculated one from the Alexandria database"}, "values": {"unscreened_plasma_energy_of_free_electrons_eV": 5.42, "least_unscreened_plasma_energy_over_polarisations_eV": 4.64, "polarisation_of_plasmon_and_onset": "in the direction in which the crystal conducts best", "lowest_plasmon_eV": 12.12, "interband_onset_eV": null, "reflectance_percent": {"450 nm": 75, "550 nm": 73, "633 nm": 74, "650 nm": 74}, "permittivity_at_633_nm": {"ε1": -21, "ε2": 31}, "interband_ε2": {"0.5 eV": 76, "0.75 eV": 64, "1 eV": 68, "1.25 eV": 56, "1.5 eV": 45, "2 eV": 29, "3 eV": 12, "5 eV": 2.3}, "plasmonic_quality_−ε1/ε2_at_633_nm": 0.67, "colour_CIELAB": {"L*": 88, "a*": 1, "b*": -2, "C*": 2}, "sunlight_absorbed_by_an_opaque_piece_percent": 26, "daylight_through_a_10_nm_film_percent": 13, "width_of_hyperbolic_range_eV": 0.0, "absorption_of_a_small_sphere_in_water_um2_per_um3": {"400 to 700 nm": 8.3, "700 to 1350 nm": 2.6}, "mean_interband_ε2_from_800_to_2500_nm": 61}, "ground_state": {"method": "r²SCAN", "program": "dft", "energy_above_hull_meV_per_atom": 65, "magnetic_order": "none"}, "notes_on_the_results": {"notes": ["The free electrons' plasma energy is 5.42 eV (6.5 along b, 5.0 at 28° from a and 4.6 at 28° from c). The plasmon is given for light polarised in the direction in which the crystal conducts best. With the transitions between bands, the lowest plasmon lies at 12.12 eV, where that polarisation's ε₁ rises through zero and ε₂, with the free electrons' part, is 0.24.", "For light polarised in the direction in which the crystal conducts best, the ε₂ of the transitions between bands is already over 1 at 0.3 eV, the lowest energy that is looked at, so no onset is given. A clear window, in which it stays under 1 just above the plasmon, is looked for only where the plasmon lies under 5 eV.", "At 633 nm, depending on the polarisation, the reflectance runs from 71 to 77%, a contrast of 7 points by the unrounded values.", "The absorption of a small sphere of it in water has no strong, clear peak between 0.5 and 5 eV, but rises to 100 μm² per μm³ by 5 eV. The sphere's plasmon needs ε₁ near −3.5 and a small ε₂.", "From 0.67 eV to 1.01 eV, ε₁ is negative for one polarisation and positive for another. But to count as hyperbolic it has to be larger in size than ε₂ in both, and no such range is 0.05 eV wide. Within that stretch it comes nearest at 0.81 eV, where ε is −43 + 58i along b and 9.3 + 75i nearly perpendicular to the bc plane.", "The remaining notes are on the crystal's structure and ground state.", "The crystal's relaxation moved far from the starting structure."]}, "run_times": {"this_property": ["r²SCAN single point with independent-particle optics (10 atoms, 280 k-points, 140-point k-mesh for the optics, 119 bands, k·p interpolation between the k-points): 1.8 min on 4 vCPUs (AMD EPYC)."]}}